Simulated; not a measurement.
{"material": "amorphous Si₅₈Ca₃₇Al₅ oxynitride with 44% N", "nominal_atomic_percent": {"Al": 2.16, "Ca": 15.98, "N": 25.0, "O": 31.82, "Si": 25.05}, "how_its_cells_were_made": "The learned potential PET-MAD-S 1.6 cooled 6 melts of about 102 atoms (starting temperature 3900 to 4500 K) at 86 to 98 K/ps, with its pressure corrected to DFT's, to 45% of their starting temperature, and then to 300 K in a few ps. VASP, in r²SCAN+rVV10 without spin, then relaxed each glass's atoms and volume at 0 K. Springs kept the hot anions from pairing. So fast a quench leaves more disorder than a real glass has, and the composition may really crystallise or unmix.", "cells": 6, "density": {"method": "The volume that VASP's r²SCAN+rVV10 gave after the learned potential's quench.", "known_error": "It was 4% from the measured density (root mean square) in 45 oxide glasses and dense films.", "g_per_cm3": 2.87}, "thermal_conductivity": {"method": "Calculated by the harmonic theory of Allen and Feldman, in r²SCAN+rVV10 without spin, by our plane-wave PAW DFT code. That relaxed each cell's atoms again at its volume, to 0.003 eV/Å, and found its force constants by perturbation theory, at 500 eV and Γ. They were interpolated to 4×4×4 wavevectors, with the long-ranged forces of the Born charges. A mode's diffusivity sums its couplings to the others by the heat flux, and we gave that sum's delta function a Gaussian's standard deviation of 1.3 to 1.4 meV, which is four spacings of the lower half of the modes. The modes have Bose–Einstein statistics, and the structure is frozen at every temperature. Anharmonicity, the long free paths of sound waves, any electrons' heat and a film's interfaces are left out.", "known_error": "It usually reads low, and it failed its check on films. For about 55 bulk oxide glasses at room temperature, it gave a median 0.8 of the measured value, and 0.65 to 1.1 for eight in ten. About a quarter of those were measured as diffusivities, which we multiplied by our own heat capacities. For 19 oxide and nitride films the median was 0.8 too, but that range was 0.5 to 1.6, and it predicted the changes between one laboratory's films no better than assuming none. In–Zn and In–Ga–Zn oxides read 0.45 to 0.75, and no oxide of Hf or Zr could be checked. Other temperatures are nearly unchecked, and the cold values can be much lower still, as Si₃N₄'s was at 100 K.", "numerical_tests": "In tests on three to fourteen oxide cells each, other k-points, a higher cutoff or HSE06 moved the value at 300 K by under 2%. Twice the atoms moved Al₂O₃'s by 2%, and SiO₂'s by −1 ± 8%. VASP's force constants, with our own sum, agreed within 3% in two cells.", "cautions": ["Some of these results are doubtful; see the notes after them."], "at_300_k_w_per_m_k": 0.914, "its_standard_error_over_the_cells": 0.01, "by_cell_at_300_k_w_per_m_k": {"1": 0.914, "2": 0.955, "3": 0.901, "4": 0.888, "5": 0.945, "6": 0.88}, "thermal_diffusivity_at_300_k_mm2_per_s": 0.448, "by_temperature_w_per_m_k": {"100 K": 0.451, "150 K": 0.636, "200 K": 0.761, "250 K": 0.849, "300 K": 0.914, "400 K": 0.999, "500 K": 1.05, "600 K": 1.08}, "notes_on_the_results": {"cautions": ["In cell 6, some interpolated modes away from Γ are imaginary, and are left out.", "In cell 6, halving or doubling the Gaussian changes the value at 100 K by 12%."]}}, "minimum_thermal_conductivity": {"method": "Cahill and Pohl's formula, for comparison, with the speeds of sound from Voigt's averages of VASP's r²SCAN+rVV10 elastic constants. For those a learned potential proposed how the ions follow a strain.", "known_error": "For about 75 oxides and nitrides, the value at 300 K was a median 1.0 times the measured one, and 0.7 to 1.6 for eight in ten. Such cells' Young's moduli average about a fifth under the measured ones, so the speeds are probably a tenth low.", "longitudinal_and_transverse_speeds_km_per_s": [6.93, 3.86], "at_300_k_w_per_m_k": 1.2, "at_high_temperature_w_per_m_k": 1.5}, "thermodynamics": {"method": "Our harmonic sums over the same r²SCAN+rVV10 modes of our DFT code, at constant volume.", "known_error": "They weren't checked against measurements. They leave out anharmonicity, expansion, the glass transition and the configurational entropy.", "heat_capacity_j_per_g_k": {"100 K": 0.253, "150 K": 0.404, "200 K": 0.528, "250 K": 0.629, "300 K": 0.711, "400 K": 0.829, "500 K": 0.906, "600 K": 0.956}, "vibrational_entropy_at_300_k_j_per_k_and_mole_of_atoms": 15.1, "zero_point_energy_mev_per_atom": 91.7}, "vibrations": {"method": "Our sums over the same harmonic r²SCAN+rVV10 modes and Allen–Feldman diffusivities of our DFT code, with the cells pooled. A participation ratio is 1 where all atoms share a mode's energy equally.", "known_error": "They weren't checked against measurements. In four cells of various glasses, VASP's wavenumbers agreed within about 5 cm⁻¹ (root mean square). So small a cell describes the lowest band poorly, and overstates a localised mode's participation ratio.", "columns": ["per cent of the modes", "their mean diffusivity in mm²/s", "per cent of the conductivity at 300 K", "their mean participation ratio at Γ", "per cent of the infrared intensity at Γ, by the Born charges of every cell"], "by_wavenumber_per_cm": {"0 to 100": [4.7, 0.949, 15.2, 0.23, 0.8], "100 to 200": [14.2, 0.621, 29.2, 0.33, 3.4], "200 to 300": [15.1, 0.502, 23.3, 0.41, 5.1], "300 to 400": [13.1, 0.382, 13.8, 0.46, 5.7], "400 to 500": [11.9, 0.328, 9.3, 0.42, 8.4], "500 to 600": [7.6, 0.218, 3.4, 0.35, 5.9], "600 to 700": [5.8, 0.161, 1.5, 0.26, 5.5], "700 to 800": [6.4, 0.153, 1.3, 0.21, 12.1], "800 to 900": [6.9, 0.152, 1.0, 0.18, 19.0], "900 to 1000": [7.2, 0.195, 1.1, 0.18, 19.4], "1000 to 1100": [4.9, 0.222, 0.6, 0.13, 10.0], "1100 to 1200": [2.0, 0.137, 0.1, 0.05, 3.9], "1200 to 1300": [0.3, 0.057, 0.0, 0.03, 0.8]}}, "dielectric_response": {"method": "Perturbation theory in r²SCAN+rVV10 by our DFT code, on a shifted 2×2×2 mesh, with the ions' part from the harmonic modes at Γ. One soft mode can dominate that part in a cell, so these are medians over every cell.", "known_error": "These weren't themselves checked against measurements. In 356 oxide cells both constants were a median 2% above those of a method in VASP, whose static constant erred by about 25% against measured oxides. That one was 1.6 to 1.8 times too high for five of nine films with much La or Zr, and only 0.4 to 0.6 of the four highest measured constants, those of Nb₂O₅, SrTa₂O₆, LaLuO₃ and a bismuth borate.", "electronic_dielectric_constant": 3.26, "static_dielectric_constant": 10.4, "mean_born_charges_e": {"Al": 2.55, "Ca": 2.4, "N": -2.27, "O": -1.96, "Si": 3.0}}, "run_times": ["r²SCAN+rVV10 relaxation, perturbation theory with a field and Allen–Feldman sums in our DFT code, 6 runs (97 to 104 atoms): 391 to 563 s each on 16 vCPUs (AMD EPYC)."]}